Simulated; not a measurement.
{"material": "amorphous In₅₈Ga₁₉W₁₂Zn₁₁ oxide", "family": "amorphous oxide semiconductors", "design": {"base": "In", "second": "Ga", "second_percent": 19, "third": "Zn", "third_percent": 11, "fourth": "W", "fourth_percent": 12}, "nominal_atomic_percent": {"Ga": 7.24, "In": 22.1, "O": 61.9, "W": 4.57, "Zn": 4.19}, "method": "One cell of this glass, which learned potentials quenched from the melt and DFT then relaxed. One cell's values scatter about the glass's. Springs kept the hot anions from pairing. So fast a quench leaves more disorder than a real glass has, and the composition may really crystallise or unmix. VASP then calculated the cells in r²SCAN+rVV10 at one k-point, without spin. A cell counts as relaxed if no force is over 0.15 eV/Å. A learned potential proposes how the ions follow a strain or a field, and directions in which it slides are pinned. That can leave one cell's modulus a fifth too high. The moduli are Voigt's averages, an upper bound. Neighbours are counted within 1.32 times the cation's usual distance to its three nearest anions, and their means are over the cations. The mean bond length averages each kind of bond's median. The formation energy is from the elements' crystals and molecules, whose runs had their own cutoff and k-meshes, with no correction. The electrons' responses are plain r²SCAN's. ε∞ is from our DFT code, by perturbation theory on a 3×3×3 mesh, with the cells as VASP had relaxed them. The ions' part of κ is VASP's, with Born charges from a finite field at one k-point. The spectrum is VASP's, of independent electrons on a 3×3×3 mesh, with the empty bands raised by HSE06's shift. Tauc's line is fitted where α is 30,000 to 200,000 per cm, and no gap is given where it ends well below the cells' lowest transitions. The index is at 633 nm, from our DFT code's ε∞, with that spectrum's dispersion.", "check_against_measurements": {"summary": "Against measurements on dense films and bulk glasses of oxides and oxynitrides, this method's mean error, and its root-mean-square error in a change, were: density 1% low and 5% (45 cases); Young's modulus 18% low and 21% (29 cases); index 1% high and 3% (34 cases); dielectric constant κ 3% low and 37% (76 cases); Tauc gap 13% low and 23% (31 cases, and 1 with no value). Over amorphous materials of all sorts, they were 1% high and 2% for 50 bond lengths, and 1% high and 13% for 53 coordination numbers. No formation energy or thermal conductivity was compared. Those cases had ε∞ from VASP's finite field at one k-point, so the index and κ with our DFT code's ε∞ haven't been compared with measurements.", "properties": {"density": {"bar": "met", "least_change_taken_as_resolved": "12%"}, "Young's modulus": {"bar": "missed, with an error in a change of 21% (23% among films), against a bar of 11% and 64% for predicting no change", "least_change_taken_as_resolved": "26%"}, "refractive index": {"bar": "missed, with an error in a change of 4.1% among films, against a bar of 3.5% and 19% for predicting no change", "least_change_taken_as_resolved": "7%"}, "dielectric constant κ": {"bar": "missed, with an error in a change of 37% (45% among films), against a bar of 15% and 90% for predicting no change", "least_change_taken_as_resolved": "57%"}, "mean bond length": {"bar": "missed, with an error in a change of 2.7% among films, against a bar of 2% and 22% for predicting no change", "least_change_taken_as_resolved": "4%"}, "mean coordination number": {"bar": "missed, with an error in a change of 13% (15% among films), against a bar of 10% and 69% for predicting no change", "least_change_taken_as_resolved": "17%"}}}, "atoms_in_the_cell": {"Ga": 7, "In": 23, "O": 64, "W": 5, "Zn": 4}, "density_g_per_cm3": 6.547, "youngs_modulus_gpa": 96.338, "mean_coordination": 5.256, "mean_bond_length_angstrom": 2.066, "formation_energy_ev_per_atom": -1.899, "static_dielectric_constant": 15.648, "refractive_index": 2.085, "tauc_gap_ev": 3.112, "bulk_modulus_gpa": 98.937, "shear_modulus_gpa": 36.009, "electronic_dielectric_constant": 4.152, "hse06_gap_between_levels_at_gamma_ev": 2.896, "failures": [], "structure_from_the_learned_potential": {"cubic_cell_side_angstrom": 11.055, "positions_angstrom": {"Ga": [[10.945, 3.797, 7.701], [0.403, 8.397, 10.958], [1.199, 9.593, 6.519], [7.188, 10.858, 7.754], [0.625, 6.836, 8.022], [4.974, 10.964, 10.688], [6.232, 10.092, 5.117]], "In": [[6.331, 7.249, 6.129], [6.772, 8.223, 9.688], [4.154, 11.022, 7.892], [7.701, 2.672, 9.445], [11.053, 6.248, 5.061], [5.177, 5.235, 9.325], [7.699, 5.735, 0.602], [5.194, 2.939, 7.239], [8.492, 5.566, 8.146], [9.29, 8.216, 2.614], [3.85, 7.956, 8.046], [0.38, 10.926, 3.896], [2.078, 5.426, 10.439], [2.336, 2.452, 9.034], [5.072, 2.962, 0.367], [3.311, 8.368, 4.255], [9.265, 8.873, 6.172], [10.181, 3.176, 3.938], [6.23, 8.185, 2.444], [3.647, 5.348, 2.35], [9.72, 1.301, 6.507], [1.559, 0.081, 0.088], [3.789, 8.021, 0.528]], "O": [[9.922, 3.304, 6.025], [9.34, 1.768, 10.583], [0.69, 7.006, 9.789], [3.321, 1.783, 7.187], [0.965, 2.036, 10.658], [8.032, 1.411, 1.696], [8.033, 10.545, 6.09], [4.859, 9.941, 1.166], [10.611, 5.656, 7.061], [10.876, 10.091, 10.44], [6.842, 4.132, 8.042], [2.203, 6.491, 1.296], [8.584, 1.099, 8.207], [7.812, 6.763, 2.356], [0.51, 4.483, 0.406], [6.957, 8.478, 4.517], [5.614, 4.181, 2.443], [1.834, 4.253, 5.842], [4.254, 7.375, 5.892], [10.676, 2.337, 2.011], [9.067, 4.139, 0.8], [3.545, 1.719, 4.425], [10.093, 7.981, 4.501], [2.28, 6.675, 7.248], [2.025, 6.645, 4.581], [7.7, 9.67, 2.107], [9.533, 3.932, 8.944], [5.921, 7.4, 0.394], [2.288, 3.68, 2.668], [8.221, 7.271, 6.975], [6.659, 0.407, 3.823], [8.224, 6.694, 9.891], [0.589, 2.023, 7.571], [6.787, 5.572, 4.979], [3.638, 6.761, 9.789], [7.878, 9.855, 9.159], [2.636, 9.632, 7.623], [0.977, 1.87, 4.309], [4.929, 9.51, 9.465], [6.145, 1.331, 10.733], [2.064, 9.137, 0.342], [3.821, 4.588, 0.398], [5.921, 1.126, 7.96], [1.738, 0.453, 2.239], [3.31, 0.616, 9.964], [1.755, 9.606, 4.755], [4.64, 9.937, 4.108], [4.293, 7.427, 2.637], [4.329, 3.296, 9.256], [5.673, 9.764, 6.871], [10.723, 5.101, 3.433], [8.073, 3.57, 3.599], [4.062, 1.675, 1.813], [5.775, 7.007, 8.229], [6.599, 4.253, 10.668], [4.153, 5.035, 4.422], [1.453, 4.344, 8.724], [0.015, 8.362, 7.19], [9.333, 1.149, 4.215], [10.808, 10.658, 5.998], [5.902, 2.874, 5.24], [9.963, 10.276, 2.666], [4.3, 4.901, 7.072], [10.564, 7.494, 1.218]], "W": [[10.414, 3.023, 0.407], [3.104, 5.513, 5.845], [2.61, 1.973, 2.987], [8.275, 0.268, 2.912], [6.47, 4.091, 4.072]], "Zn": [[1.843, 2.221, 6.021], [0.416, 5.872, 1.844], [9.352, 11.004, 9.792], [4.913, 0.104, 2.684]]}}, "structure_relaxed_by_dft": {"cubic_cell_side_angstrom": 11.06, "positions_angstrom": {"Ga": [[10.93, 3.774, 7.714], [0.361, 8.391, 10.966], [1.201, 9.578, 6.491], [7.187, 10.874, 7.767], [0.609, 6.827, 8.02], [4.951, 10.963, 10.648], [6.343, 10.113, 5.093]], "In": [[6.35, 7.309, 6.154], [6.771, 8.222, 9.706], [4.14, 11.025, 7.847], [7.718, 2.685, 9.462], [0.017, 6.243, 5.082], [5.179, 5.234, 9.314], [7.656, 5.727, 0.652], [5.195, 2.945, 7.231], [8.496, 5.576, 8.17], [9.241, 8.227, 2.646], [3.835, 7.942, 8.056], [0.384, 10.892, 3.869], [2.059, 5.416, 10.444], [2.328, 2.448, 9.024], [5.062, 2.948, 0.341], [3.326, 8.338, 4.231], [9.245, 8.859, 6.111], [10.181, 3.176, 3.941], [6.181, 8.249, 2.476], [3.642, 5.319, 2.346], [9.71, 1.266, 6.505], [1.539, 0.072, 0.052], [3.761, 8.002, 0.536]], "O": [[9.935, 3.274, 6.037], [9.33, 1.761, 10.613], [0.661, 6.995, 9.794], [3.315, 1.791, 7.153], [0.951, 2.044, 10.661], [7.998, 1.475, 1.689], [8.084, 10.613, 6.111], [4.788, 9.946, 1.121], [10.59, 5.635, 7.07], [10.852, 10.091, 10.435], [6.852, 4.127, 8.042], [2.188, 6.489, 1.301], [8.576, 1.12, 8.224], [7.745, 6.797, 2.386], [0.493, 4.497, 0.417], [7.2, 8.516, 4.591], [5.645, 4.229, 2.426], [1.841, 4.244, 5.841], [4.267, 7.38, 5.89], [10.689, 2.336, 2.023], [9.05, 4.143, 0.809], [3.58, 1.538, 4.387], [10.176, 7.99, 4.476], [2.274, 6.669, 7.242], [2.043, 6.633, 4.585], [7.652, 9.726, 2.09], [9.532, 3.932, 8.981], [5.894, 7.423, 0.397], [2.321, 3.657, 2.738], [8.231, 7.304, 7.036], [6.641, 0.468, 3.828], [8.186, 6.667, 9.928], [0.581, 1.993, 7.599], [6.768, 5.618, 5.011], [3.623, 6.742, 9.794], [7.864, 9.857, 9.167], [2.636, 9.625, 7.607], [0.993, 1.84, 4.301], [4.93, 9.524, 9.401], [6.143, 1.318, 10.706], [2.041, 9.127, 0.315], [3.775, 4.544, 0.397], [5.896, 1.119, 7.929], [1.727, 0.434, 2.203], [3.282, 0.613, 9.925], [1.843, 9.648, 4.74], [4.874, 9.706, 3.922], [4.293, 7.36, 2.63], [4.324, 3.288, 9.245], [5.686, 9.775, 6.808], [10.731, 5.103, 3.453], [8.081, 3.621, 3.628], [4.066, 1.676, 1.795], [5.771, 7.015, 8.239], [6.584, 4.248, 10.675], [4.176, 5.011, 4.431], [1.439, 4.337, 8.724], [0.007, 8.34, 7.143], [9.324, 1.162, 4.196], [10.827, 10.655, 5.959], [5.884, 2.9, 5.224], [9.927, 10.279, 2.67], [4.302, 4.918, 7.098], [10.512, 7.501, 1.231]], "W": [[10.41, 3.028, 0.412], [3.116, 5.509, 5.846], [2.61, 1.923, 2.988], [8.253, 0.311, 2.893], [6.464, 4.143, 4.079]], "Zn": [[1.803, 2.203, 6.029], [0.387, 5.889, 1.852], [9.333, 11.019, 9.8], [4.922, 0.098, 2.654]]}}, "run_times": ["r²SCAN response to a field in our DFT code, 3 runs (98 to 103 atoms): 30 to 40 s each on one H100."]}